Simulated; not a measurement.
{"formula": "ZrTe3O8", "space_group": "Ia-3", "property": "the electronic and static permittivities, Born charges and optical vibrations at Γ", "method": {"name": "the dielectric response, starting from the crystal as relaxed in r²SCAN0", "program": "our DFT code", "run_in": "r²SCAN0", "as_run": ["Our DFT code calculated the response to a field and the vibrations at Γ by perturbation theory in r²SCAN0, for the relaxed crystal. The force constants come from a coarser k-mesh than usual, and are corrected by the change that r²SCAN shows between the two."], "by_quantity": ["birefringence: r²SCAN0, of the electrons alone, at long wavelengths; in size", "refractive index: r²SCAN0, of the electrons alone, at long wavelengths"], "in_general": "Perturbation theory gives the electronic permittivity and, except in most magnets, the Born charges. Where it can't take the ground state's functional, another stands in. Harmonic vibrations give the ions' part. Against measurements, r²SCAN's electronic permittivity was typically 5% off (HSE06's 2%), at worst 31% high or 66% low, and the top frequency 3%. Across 120 crystals, r²SCAN's static permittivity was typically 4% off below 20, and 21% above. Our DFT code gives the electrons' response and force constants. A repeat uses VASP. Our own scripts take slopes where runs give only forces or Berry phases, impose symmetry and sum rules, find the modes, and apply Gonze and Lee's formulas."}, "notes": ["Our DFT code calculated the response to a field and the vibrations at Γ by perturbation theory in r²SCAN0, for the relaxed crystal. The force constants come from a coarser k-mesh than usual, and are corrected by the change that r²SCAN shows between the two."], "caution": "Some of these results are doubtful; see the notes after them.", "values": {"electronic_permittivity": 3.86, "static_permittivity": null, "refractive_index": 1.964, "birefringence": 0, "lowest_optical_vibration_at_Γ_in_cm⁻¹": -99, "highest_vibration_at_Γ_without_the_longitudinal_shift_in_cm⁻¹": 921, "highest_vibration_at_Γ_with_the_longitudinal_shift_in_cm⁻¹": 921}, "structure": {"cell": {"a": 11.347}, "sites": [["Zr", "8a", 0, 0, 0], ["Te", "24d", 0.2005, 0, 0.25], ["O", "16c", 0.1649, 0.1649, 0.1649], ["O", "48e", 0.0632, 0.1408, 0.5976]], "relaxed_in": "r²SCAN0", "starting_structure": "a measured one from the Crystallography Open Database"}, "notes_on_the_results": {"notes": ["Electronic permittivity ε∞, with the ions held: 3.86. Well below the gap and above the vibrations, the mean gives a refractive index of 1.964.", "Born charges in e, as means over directions: Zr +5.94 (principal values +5.58, +5.58 and +6.66), Te +4.24 (principal values +2.73, +3.46 and +6.52), O1 −2.64 (principal values −3.47, −3.47 and −0.98), O2 −2.23 (principal values −3.91, −1.78 and −0.99).", "The static permittivity is too unsure to count as a result. A vibration at Γ is imaginary, at 99i cm⁻¹, so in r²SCAN0 the crystal would distort, unless zero-point motion or heat holds it. The ions' response holds only at a minimum. Moving the atoms along the vibration at 99i cm⁻¹ would lower the space group to Iba2 or R3, or further, depending on how its components are combined. From the electrons and the real vibrations alone, the static permittivity would be 15.1.", "Optical vibrations at Γ, without the longitudinal shift, run from 99i to 921 cm⁻¹, and number 141. Other imaginary ones lie at 93i cm⁻¹. The lowest one's kinetic energy is 81% Te and 15% O, and the highest one's 94% O. With the field that a long polar wave brings, the polar vibrations reach 865 cm⁻¹ at most, so the highest frequency is still the 921 of one that isn't polar."], "on_the_method": {"caveats": ["The static permittivity is too unsure to count as a result. A vibration at Γ is imaginary, at 99i cm⁻¹, so in r²SCAN0 the crystal would distort, unless zero-point motion or heat holds it.", "Other imaginary ones lie at 93i cm⁻¹."]}}, "run_times": {"this_calculation": ["Our DFT code, r²SCAN0 DFPT Γ-point phonons with their ground state (48 atoms, 2×2×2 k-mesh): 35 min on 32 vCPUs (AMD EPYC).", "Our DFT code, r²SCAN DFPT Γ-point phonons with their ground state, 2 runs (48 atoms): 38 s (2×2×2 k-mesh) and 1.7 min (3×3×3 k-mesh) on 16 vCPUs (AMD EPYC).", "Our DFT code, r²SCAN0 single point (48 atoms, 2×2×2 k-mesh): 23 s on 16 vCPUs (AMD EPYC).", "Our DFT code, r²SCAN0 DFPT permittivity and Born charges with their ground state (48 atoms, 2×2×2 k-mesh): 4.2 min on 32 vCPUs (AMD EPYC).", "Together these used 21 vCPU-hours."]}}